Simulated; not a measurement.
{"formula": "Ba2AgTeO6", "space_group": "Fm-3m", "property": "electric field gradients and quadrupole couplings", "method": {"name": "r²SCAN", "program": "dft", "known_error": "In our tests on 74 crystals, none a known magnet or with a U, 83 quadrupole couplings lay typically 10% from the measured ones, but small ones can be far off, and in four salts with nearly degenerate d orbitals Fe's Mössbauer splittings were mostly 1.6 to 3 times too large."}, "notes": ["The gradients are for atoms at rest. Vzz is the tensor's principal value of largest size. A coupling is the size of eQVzz/h, for the isotope's tabulated quadrupole moment Q (Stone, IAEA, INDC(NDS)-0833, 2021).", "Spin–orbit coupling is left out, which can move the gradients at and beside Te. In our tests it moved some heavy elements' by next to nothing, and Bi's in Bi₂Se₃ by over half.", "The remaining notes are on the crystal's structure and ground state.", "Without a U, r²SCAN can turn an insulating oxide or halide with moments into a metal.", "r²SCAN can give a metal moments that are too large, or that the real one lacks, and can choose the wrong order."], "caution": "Some of these results are doubtful; see the notes after them.", "values": {"sites": {"Ag": {"Vzz_1e21_V_per_m2": 0.0}, "Ba": {"Vzz_1e21_V_per_m2": 0.0}, "Te": {"Vzz_1e21_V_per_m2": 0.0}, "O": {"Vzz_1e21_V_per_m2": 15.1, "asymmetry": 0.0, "Vzz_axis": "along ⟨100⟩ (towards a neighbouring Te)", "isotope": "17O", "quadrupole_coupling_size_MHz": 9.32, "highest_NQR_line_MHz": 2.8}}}, "structure": {"cell": {"a": 8.353}, "sites": [["Ag", "4a", 0, 0, 0], ["Ba", "8c", 0.25, 0.25, 0.25], ["Te", "4b", 0.5, 0.5, 0.5], ["O", "24e", 0.2681, 0, 0]], "relaxed_in": "r²SCAN", "starting_structure": "a calculated one from the Alexandria database"}, "ground_state": {"method": "r²SCAN", "program": "dft", "energy_above_hull_meV_per_atom": 7, "magnetic_order": "ferromagnetic", "kind_of_order_is_decided_in_this_method": false}, "notes_on_the_results": {"notes": ["The run for the nuclei lost most of the crystal's weak moments, so its values aren't those of the magnetic state.", "Among the atoms of O, Vzz lies along 3 different directions.", "By Löwdin's projections, O's p orbital along the axis of Vzz holds 1.44 electrons, and the two across it 1.80 each on average. These counts move charge from anions to cations, so they compare only between sites with like neighbours, and to about 0.03 electron. In our tests such counts followed large changes of a gradient, but not always those of about 10%.", "The remaining notes are on the crystal's structure and ground state.", "The crystal lies 7 meV per atom above another structure of this formula, one from our own calculations in space group I4/m.", "The magnetic order is undecided, since the lowest states are too close to rank with confidence."]}, "run_times": {"this_property": ["r²SCAN single point with electric field gradients, 2 runs (10 atoms, spin-polarised): 69 s (11×11×11 k-mesh) and 2.1 min (14×14×14 k-mesh) on 16 vCPUs (AMD EPYC).", "r²SCAN single point (10 atoms, 9×9×9 k-mesh, spin-polarised): 41 s on 4 vCPUs (Intel Xeon).", "Together these used 54 vCPU-minutes."]}}